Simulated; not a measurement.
{"formula": "CuSbS2", "space_group": "Pnma", "property": "each d shell's own U and V, and the gap and moments with them", "method": {"name": "linear response for U and V, starting from the crystal as relaxed in r²SCAN+rVV10", "program": "dft", "settings": {"element": "Cu"}, "run_in": "PBEsol+U+V", "as_run": ["Linear response in the DFT code, in PBEsol, gives this crystal no U. Cu has a full d shell, with every orbital at least 96% filled, and a full shell barely responds to a shift of its levels, so that a U from it would mean nothing."], "in_general": "U, the repulsion within a d shell, and V, that with the ligands' p shells, come from their occupations' response to shifted levels, self-consistently in PBEsol, on the ground state's structure and magnetic order. A U belongs to its functional and orbitals, here the 2+ ions'. Gaps missed measured ones by 0.7 eV on average. A 3d oxide's valence top can be falsely O p, as in LiCoO₂. The DFT code calculates the states, their responses and each U and V. Our own scripts take means, gaps and orbitals' shares from its outputs, and the middle of any V that it gives only as a range."}, "values": {"mean_U_by_linear_response_in_eV": null, "mean_V_to_the_ligands_by_linear_response_in_eV": null, "band_gap_by_PBEsol+U+V_in_eV": null, "largest_moment_of_an_atom_by_PBEsol+U+V_in_μB": null, "d_share_of_the_valence-band_top_by_PBEsol+U+V_in_%": null}, "structure": {"cell": {"a": 6.045, "b": 3.772, "c": 14.409}, "sites": [["Cu", "4c", 0.2458, 0.25, 0.1736], ["Sb", "4c", 0.2738, 0.25, 0.9364], ["S", "4c", 0.1216, 0.25, 0.3224], ["S", "4c", 0.378, 0.25, 0.5986]], "relaxed_in": "r²SCAN+rVV10", "starting_structure": "a measured one from the Crystallography Open Database"}, "notes_on_the_results": {"notes": ["Linear response in the DFT code, in PBEsol, gives this crystal no U. Cu has a full d shell, with every orbital at least 96% filled, and a full shell barely responds to a shift of its levels, so that a U from it would mean nothing."]}, "run_times": {"this_calculation": ["PBEsol+U+V ground state (16 atoms, 6 k-points): 3 s on 16 vCPUs (Intel Xeon)."]}}